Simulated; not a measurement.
{"formula": "Ta14NbIr", "space_group": "Cmmm", "property": "plasma frequency and Fermi velocity", "method": {"name": "r²SCAN", "program": "The DFT code and BoltzTraP2 26.3.1", "known_error": "In our tests on 28 metals, its plasma frequencies missed the measured ones by 13% in the median and were mostly too high, most of all in the magnets Fe and FeSn, at 1.7 and 2.6 times the measured."}, "notes": ["BoltzTraP2 interpolated the bands from 6636 irreducible k-points. The sums over the Fermi surface are at 300 K, without spin–orbit coupling. The plasma frequency is Drude's, unscreened. All electrons are taken to have one mean free path λ, which isn't calculated. Correlations that make electrons heavier are left out."], "structure": {"cell": {"a": 6.558, "b": 9.298, "c": 9.279}, "sites": [["Ta", "2a", 0, 0, 0], ["Ta", "2b", 0.5, 0, 0], ["Ta", "4e", 0.25, 0.25, 0], ["Ta", "4f", 0.25, 0.25, 0.5], ["Ta", "8n", 0, 0.251, 0.2482], ["Ta", "8o", 0.2496, 0, 0.2559], ["Nb", "2c", 0.5, 0, 0.5], ["Ir", "2d", 0, 0, 0.5]], "relaxed_in": "r²SCAN", "starting_structure": "a calculated one from the Alexandria database"}, "values": {"plasma_frequency_eV": 5.36, "rms_fermi_velocity_1e5_m_per_s": 4.48, "resistivity_times_mean_free_path_1e-16_ohm_m2": 8.3, "lowest_plasma_frequency_eV": 4.17, "highest_plasma_frequency_eV": 6.72, "resistivity_times_mean_free_path_along_best_axis_1e-16_ohm_m2": 5.41, "resistivity_times_mean_free_path_along_worst_axis_1e-16_ohm_m2": 13.3}, "ground_state": {"method": "r²SCAN", "program": "dft", "energy_above_hull_meV_per_atom": 16, "magnetic_order": "none"}, "notes_on_the_results": {"notes": ["The plasma frequency is 6.72 eV along a, 4.88 along b and 4.17 along c, with a root mean square of 5.36. On their own k-mesh, these sums have 0.97 states per eV and atom at the Fermi level.", "The resistivity times λ is 5.41 × 10⁻¹⁶ Ω m² along a, 9.88 along b and 13.3 along c, with a harmonic mean of 8.30."]}, "run_times": {"this_property": ["r²SCAN single point with band energies, 20 runs (16 atoms, 144 k-points): from 13 s (bands at 55 k-points) to 69 s (bands at 884 k-points) on 16 vCPUs (AMD EPYC), summing to 15 min.", "BoltzTraP2, band interpolation and Boltzmann transport, 5 runs (16 atoms, 16 bands): from 4 s (55 irreducible k-points) to 32 s (2,316 irreducible k-points) on 4 vCPUs (AMD EPYC), summing to 57 s.", "BoltzTraP2, band interpolation and Boltzmann transport (16 atoms, 16 bands, 6,636 irreducible k-points): 2.5 min on 32 vCPUs (AMD EPYC).", "Together these used 5.4 vCPU-hours."]}}